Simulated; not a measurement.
{"material": "amorphous Si₃N₄ on SiGe₃", "family": "amorphous insulators on silicon, germanium and other cubic channels", "design": {"channel": "SiGe3", "host": "Si", "guest": null, "share": 0.4, "nitrogen": 1}, "what": "one periodic stack of amorphous Si₃N₄ and SiGe₃(001), with two interfaces", "formula": "Ge64N104Si94", "method": "A stack is periodic, with two abrupt interfaces on SiGe₃(001), and has no native oxide, interlayer, hydrogen or fixed charge. The insulator has just enough extra anions to take the electrons of the faces' cut bonds. The channel is an unstrained, ordered cell of eight atoms, and not a random alloy. The insulator was melted and quenched between the faces by the learned potential PET-MAD, with every mass set to 25 u, under restraints that keep the channel whole, its back bonds free of anions, the anions apart and the film unpolarised. Then r²SCAN relaxed it for up to about eight steps at one k-point, with the channel's inner planes held, and lined up the two sides by the potentials at their atoms. The insulator's edges are medians over 4 cells of the glass alone, which PET-MAD quenched and r²SCAN relaxed. They are from PBE0 with 1/ε∞ of exact exchange, in one snapshot of PET-MAD's zero-point and 300 K vibrations. The channel's edges are HSE06's at r²SCAN's lattice, with the valence edge raised as spin–orbit coupling raises r²SCAN's. The code is our DFT code, but for the channel's lattice and spin–orbit shift and the glass's ε∞, which are VASP's.", "check_against_measurements": {"summary": "This method failed its check, against internal photoemission from one group on 12 channels and photoemission from seven groups on silicon. Between channels, a change in the insulator's conduction edge over the channel's valence edge was 0.68 eV off (root mean square), where 0.5 was allowed and predicting no change gives 0.70. A change of insulator was 0.69 eV off for electrons, against 0.64, and 0.87 for holes, against 0.92. Without silica, both were about twice as far off as predicting no change. Against internal photoemission, the conduction edges of insulators other than silica lay 0.5 eV too low on silicon, on average, and 0.5 eV too high on germanium. Barriers for holes were 0.7 eV too high on average, and Al₂O₃'s and HfO₂'s on silicon 0.9 to 2.3 eV too high. Nine of the alloy channels weren't compared, SiGe among them. The channel's gap, which the barrier for electrons subtracts, is unchecked, as are the density, the permittivity and the bonds.", "properties": {}}, "caveats": ["The potential feels no long-range field, and it sets where the ions near the interface end up, and so the interface's dipole. Melting eight pairs again in r²SCAN moved their mean barriers by up to 0.7 eV, and the standard errors leave that out.", "A stack has a gap if r²SCAN gives it over 0.3 eV at its one k-point. The others are averaged in, and the mean is unsound if they are the majority.", "By our own rule, a cell is partly crystallised if its cations' strongest Bragg peak is over half a perfect crystal's. Glassy ones have 0.15 to 0.4 of it, and some lie between.", "The hybrid's gaps of these glasses can miss those of real films by about 2 eV either way. Silica's is 9.9 eV against a measured 8.9 (Afanas'ev and Stesmans, 2000)."], "this_stack": {"electron_barrier_ev": null, "hole_barrier_ev": null, "r2scan_gap_at_one_k_point_ev": 0.087}, "mean_of_all_stacks": {"electron_barrier_ev": null, "hole_barrier_ev": null, "percent_with_a_gap": 0.0}, "partly_crystallised": false, "strongest_bragg_peak_of_the_cations": 0.173, "mean_atom_of_the_channel_faces": {"bonds_to_insulator_anions": 1.75, "bonds_to_insulator_cations": 0.125, "bonds_along_the_face": 0.25, "share_with_under_four_bonds": 0.0}, "largest_force_left_ev_angstrom": 0.056, "quench_ps": 13.8, "structure_from_learned_potential": {"lattice_angstrom": [[11.229, 0.0, 0.0], [0.0, 11.229, 0.0], [0.0, 0.0, 31.842]], "sites_fractional": [["Ge", 0.9839, 0.9567, 0.4353], ["Ge", 0.294, 0.2596, 0.433], ["Ge", 0.0261, 0.4538, 0.4517], ["Ge", 0.3102, 0.8166, 0.4368], ["Ge", 0.5085, 0.9586, 0.4388], ["Ge", 0.7672, 0.2842, 0.4386], ["Ge", 0.5037, 0.4874, 0.4494], ["Ge", 0.7627, 0.7518, 0.4332], ["Ge", 0.4046, 0.1118, 0.3956], ["Ge", 0.3867, 0.6307, 0.4031], ["Ge", 0.8677, 0.1187, 0.3989], ["Ge", 0.8953, 0.6035, 0.4023], ["Si", 0.1429, 0.3701, 0.3942], ["Si", 0.1429, 0.8816, 0.3913], ["Si", 0.6325, 0.3934, 0.3948], ["Si", 0.6402, 0.8725, 0.3884], ["Si", 0.2586, 0.0097, 0.3512], ["Si", 0.2562, 0.5077, 0.355], ["Si", 0.7534, 0.0048, 0.3501], ["Si", 0.758, 0.5059, 0.3523], ["Ge", 0.002, 0.2478, 0.3549], ["Ge", 0.0067, 0.7465, 0.3548], ["Ge", 0.512, 0.2575, 0.3532], ["Ge", 0.5036, 0.7475, 0.3523], ["Ge", 0.1264, 0.1236, 0.3086], ["Ge", 0.3736, 0.3764, 0.3086], ["Ge", 0.1264, 0.6236, 0.3086], ["Ge", 0.3736, 0.8764, 0.3086], ["Ge", 0.6264, 0.1236, 0.3086], ["Ge", 0.8736, 0.3764, 0.3086], ["Ge", 0.6264, 0.6236, 0.3086], ["Ge", 0.8736, 0.8764, 0.3086], ["Ge", 0.0014, 0.9986, 0.2635], ["Ge", 0.2486, 0.2514, 0.2635], ["Ge", 0.0014, 0.4986, 0.2635], ["Ge", 0.2486, 0.7514, 0.2635], ["Ge", 0.5014, 0.9986, 0.2635], ["Ge", 0.7486, 0.2514, 0.2635], ["Ge", 0.5014, 0.4986, 0.2635], ["Ge", 0.7486, 0.7514, 0.2635], ["Ge", 0.3736, 0.1236, 0.2194], ["Ge", 0.3736, 0.6236, 0.2194], ["Ge", 0.8736, 0.1236, 0.2194], ["Ge", 0.8736, 0.6236, 0.2194], ["Si", 0.1264, 0.3764, 0.2194], ["Si", 0.1264, 0.8764, 0.2194], ["Si", 0.6264, 0.3764, 0.2194], ["Si", 0.6264, 0.8764, 0.2194], ["Si", 0.2486, 0.9986, 0.1763], ["Si", 0.2486, 0.4986, 0.1763], ["Si", 0.7486, 0.9986, 0.1763], ["Si", 0.7486, 0.4986, 0.1763], ["Ge", 0.0014, 0.2514, 0.1763], ["Ge", 0.0014, 0.7514, 0.1763], ["Ge", 0.5014, 0.2514, 0.1763], ["Ge", 0.5014, 0.7514, 0.1763], ["Ge", 0.1264, 0.1236, 0.1322], ["Ge", 0.3736, 0.3764, 0.1322], ["Ge", 0.1264, 0.6236, 0.1322], ["Ge", 0.3736, 0.8764, 0.1322], ["Ge", 0.6264, 0.1236, 0.1322], ["Ge", 0.8736, 0.3764, 0.1322], ["Ge", 0.6264, 0.6236, 0.1322], ["Ge", 0.8736, 0.8764, 0.1322], ["Ge", 0.9987, 0.9989, 0.0804], ["Ge", 0.2436, 0.2533, 0.0861], ["Ge", 0.9902, 0.5102, 0.0881], ["Ge", 0.2492, 0.7559, 0.0871], ["Ge", 0.488, 0.0086, 0.0888], ["Ge", 0.7472, 0.2522, 0.0872], ["Ge", 0.5059, 0.4984, 0.0853], ["Ge", 0.7507, 0.7558, 0.0838], ["Ge", 0.3661, 0.1293, 0.0397], ["Ge", 0.3745, 0.6269, 0.0451], ["Ge", 0.85, 0.1244, 0.0366], ["Ge", 0.8822, 0.6325, 0.0359], ["Si", 0.1124, 0.3838, 0.0481], ["Si", 0.1427, 0.8758, 0.0367], ["Si", 0.6401, 0.3829, 0.0407], ["Si", 0.6145, 0.8898, 0.0473], ["Si", 0.2786, 0.9813, 0.9887], ["Si", 0.2384, 0.5045, 0.008], ["Si", 0.6594, 0.0472, 0.9999], ["Si", 0.7769, 0.4905, 0.9914], ["Ge", 0.9685, 0.2848, 0.0017], ["Ge", 0.057, 0.7218, 0.9892], ["Ge", 0.5322, 0.2305, 0.0035], ["Ge", 0.4883, 0.7705, 0.0021], ["N", 0.6085, 0.9989, 0.4843], ["N", 0.4528, 0.2659, 0.8668], ["N", 0.6262, 0.9953, 0.9504], ["N", 0.2966, 0.0444, 0.7603], ["Si", 0.301, 0.2491, 0.8641], ["Si", 0.0348, 0.5179, 0.8608], ["N", 0.1605, 0.593, 0.972], ["N", 0.4504, 0.5486, 0.6], ["N", 0.0, 0.5194, 0.6601], ["N", 0.6696, 0.7607, 0.7329], ["N", 0.2655, 0.1323, 0.6158], ["Si", 0.1456, 0.5004, 0.5544], ["Si", 0.0379, 0.6063, 0.6144], ["Si", 0.5867, 0.3936, 0.6971], ["N", 0.3737, 0.3871, 0.4623], ["N", 0.7676, 0.1667, 0.6295], ["N", 0.8138, 0.8963, 0.5173], ["Si", 0.9863, 0.1078, 0.6821], ["Si", 0.6895, 0.689, 0.9316], ["Si", 0.536, 0.7799, 0.7562], ["N", 0.2364, 0.9399, 0.6951], ["N", 0.2645, 0.2597, 0.9162], ["N", 0.0726, 0.4857, 0.8084], ["Si", 0.6234, 0.053, 0.8431], ["Si", 0.7332, 0.9476, 0.9173], ["Si", 0.6643, 0.8717, 0.5098], ["N", 0.5992, 0.7881, 0.8045], ["Si", 0.26, 0.9955, 0.5866], ["Si", 0.9371, 0.1483, 0.9149], ["N", 0.8592, 0.2697, 0.8961], ["Si", 0.9043, 0.2738, 0.5146], ["N", 0.7113, 0.559, 0.9533], ["Si", 0.5108, 0.2019, 0.6792], ["N", 0.9962, 0.5216, 0.5714], ["N", 0.3208, 0.7392, 0.6576], ["N", 0.1243, 0.6273, 0.8839], ["N", 0.8726, 0.011, 0.9143], ["N", 0.4597, 0.8978, 0.7412], ["N", 0.4022, 0.9586, 0.5959], ["N", 0.0335, 0.2323, 0.6507], ["Si", 0.8462, 0.0263, 0.8082], ["N", 0.0786, 0.1019, 0.7248], ["Si", 0.3247, 0.6027, 0.6288], ["Si", 0.3141, 0.7097, 0.786], ["N", 0.8404, 0.8771, 0.7943], ["N", 0.3078, 0.4259, 0.7559], ["Si", 0.3589, 0.3575, 0.9419], ["Si", 0.5395, 0.3696, 0.846], ["N", 0.6855, 0.3882, 0.8492], ["Si", 0.1822, 0.3799, 0.7926], ["N", 0.9888, 0.6166, 0.742], ["Si", 0.6732, 0.1284, 0.5072], ["N", 0.8835, 0.5131, 0.874], ["N", 0.7053, 0.5633, 0.5734], ["Si", 0.165, 0.9856, 0.7413], ["N", 0.6298, 0.441, 0.6504], ["Si", 0.7698, 0.2094, 0.6806], ["N", 0.9721, 0.7506, 0.6119], ["N", 0.0325, 0.2364, 0.5373], ["N", 0.1618, 0.8938, 0.6089], ["N", 0.468, 0.4834, 0.8244], ["Si", 0.5077, 0.1691, 0.9077], ["Si", 0.7399, 0.5001, 0.7582], ["Si", 0.9089, 0.5978, 0.6965], ["N", 0.7282, 0.9147, 0.6214], ["N", 0.6756, 0.9242, 0.8676], ["N", 0.0371, 0.0164, 0.4882], ["N", 0.0425, 0.8039, 0.9388], ["N", 0.9393, 0.9984, 0.5775], ["N", 0.649, 0.2658, 0.482], ["N", 0.9324, 0.9821, 0.6586], ["N", 0.2152, 0.038, 0.9433], ["N", 0.1981, 0.0236, 0.5387], ["N", 0.4729, 0.8092, 0.8831], ["N", 0.0976, 0.2419, 0.7952], ["N", 0.6728, 0.6614, 0.8763], ["Si", 0.0856, 0.7345, 0.7354], ["Si", 0.8281, 0.0217, 0.6166], ["N", 0.2121, 0.35, 0.6667], ["N", 0.7545, 0.1325, 0.8209], ["Si", 0.453, 0.494, 0.7703], ["N", 0.242, 0.8586, 0.8854], ["N", 0.9178, 0.8075, 0.4522], ["N", 0.7929, 0.8077, 0.9288], ["N", 0.6498, 0.1118, 0.5576], ["Si", 0.0277, 0.8669, 0.5831], ["Si", 0.1013, 0.1325, 0.8351], ["N", 0.6541, 0.7465, 0.477], ["Si", 0.4938, 0.898, 0.9321], ["N", 0.4383, 0.0721, 0.6806], ["N", 0.8866, 0.4018, 0.9693], ["Si", 0.6548, 0.3808, 0.5204], ["Si", 0.9068, 0.7756, 0.5072], ["N", 0.8851, 0.1881, 0.7127], ["Si", 0.1441, 0.9054, 0.5089], ["N", 0.2592, 0.3749, 0.8379], ["Si", 0.4356, 0.425, 0.5705], ["N", 0.0796, 0.7798, 0.6835], ["Si", 0.3681, 0.988, 0.715], ["N", 0.0541, 0.3727, 0.731], ["N", 0.4449, 0.327, 0.6954], ["Si", 0.6107, 0.5517, 0.6173], ["Si", 0.7512, 0.5516, 0.85], ["N", 0.9137, 0.3367, 0.4629], ["N", 0.1389, 0.4744, 0.4993], ["N", 0.2402, 0.8207, 0.485], ["N", 0.5988, 0.5147, 0.4988], ["Si", 0.335, 0.5035, 0.8545], ["N", 0.9944, 0.0354, 0.8136], ["N", 0.2232, 0.2301, 0.4848], ["Si", 0.2039, 0.8391, 0.6577], ["Si", 0.7117, 0.6905, 0.6883], ["Si", 0.3197, 0.4018, 0.7008], ["N", 0.0402, 0.8124, 0.5327], ["N", 0.326, 0.4908, 0.9089], ["N", 0.5686, 0.7634, 0.9524], ["Si", 0.9943, 0.8798, 0.8106], ["Si", 0.149, 0.1715, 0.9305], ["N", 0.0219, 0.1934, 0.9584], ["N", 0.3152, 0.3918, 0.9894], ["N", 0.2268, 0.6889, 0.7432], ["Si", 0.7374, 0.759, 0.7832], ["N", 0.8542, 0.7342, 0.6819], ["Si", 0.9495, 0.8264, 0.6601], ["Si", 0.4054, 0.9724, 0.7893], ["Si", 0.3328, 0.6636, 0.7061], ["N", 0.8065, 0.3806, 0.5364], ["Si", 0.6731, 0.647, 0.5231], ["N", 0.8299, 0.1379, 0.5046], ["Si", 0.115, 0.7763, 0.8921], ["N", 0.8479, 0.404, 0.7701], ["N", 0.3097, 0.6442, 0.8345], ["N", 0.0626, 0.1446, 0.8857], ["N", 0.2944, 0.4097, 0.5513], ["N", 0.2534, 0.1047, 0.8497], ["N", 0.3914, 0.8862, 0.9741], ["N", 0.4362, 0.6531, 0.7529], ["Si", 0.9767, 0.4768, 0.7667], ["Si", 0.061, 0.3812, 0.6768], ["Si", 0.8472, 0.5227, 0.5534], ["N", 0.62, 0.7789, 0.5521], ["Si", 0.2852, 0.0074, 0.8948], ["N", 0.5103, 0.0477, 0.812], ["Si", 0.9017, 0.0185, 0.5251], ["N", 0.5122, 0.1958, 0.6254], ["Si", 0.9167, 0.4061, 0.9149], ["Si", 0.6278, 0.2124, 0.5932], ["N", 0.6426, 0.1555, 0.8841], ["Si", 0.1258, 0.1433, 0.5138], ["Si", 0.6531, 0.8048, 0.604], ["N", 0.6281, 0.6936, 0.6415], ["Si", 0.7466, 0.247, 0.8623], ["N", 0.5611, 0.343, 0.562], ["Si", 0.1802, 0.2259, 0.6397], ["Si", 0.9257, 0.861, 0.9116], ["N", 0.7671, 0.5526, 0.7078], ["N", 0.0829, 0.8624, 0.7668], ["N", 0.588, 0.4568, 0.7478], ["N", 0.6426, 0.2453, 0.702], ["Si", 0.2613, 0.3744, 0.4998], ["N", 0.3401, 0.5369, 0.6786], ["N", 0.8375, 0.6404, 0.5168], ["N", 0.1912, 0.5872, 0.5995], ["N", 0.7608, 0.61, 0.7983], ["Si", 0.4175, 0.0769, 0.6261], ["Si", 0.0147, 0.2281, 0.7482], ["N", 0.3422, 0.8436, 0.8081], ["Si", 0.1734, 0.5294, 0.9224], ["N", 0.9979, 0.8284, 0.8615], ["Si", 0.6033, 0.7892, 0.8573], ["Si", 0.3476, 0.7838, 0.8575], ["N", 0.4342, 0.0324, 0.9058], ["N", 0.4915, 0.2709, 0.9477], ["N", 0.0676, 0.4246, 0.9046]]}, "structure_after_r2scan": {"lattice_angstrom": [[11.229, 0.0, 0.0], [0.0, 11.229, 0.0], [0.0, 0.0, 31.842]], "sites_fractional": [["Ge", 0.9762, 0.9514, 0.4371], ["Ge", 0.287, 0.2538, 0.4346], ["Ge", 0.0185, 0.4464, 0.454], ["Ge", 0.3054, 0.8157, 0.4389], ["Ge", 0.5022, 0.9519, 0.4397], ["Ge", 0.761, 0.2777, 0.4409], ["Ge", 0.4956, 0.48, 0.4521], ["Ge", 0.7564, 0.7451, 0.4344], ["Ge", 0.4014, 0.1087, 0.3968], ["Ge", 0.3826, 0.6277, 0.4038], ["Ge", 0.8628, 0.1147, 0.3996], ["Ge", 0.889, 0.5986, 0.4027], ["Si", 0.1381, 0.3667, 0.3956], ["Si", 0.138, 0.8782, 0.3924], ["Si", 0.6278, 0.3889, 0.3961], ["Si", 0.6362, 0.8677, 0.3896], ["Si", 0.2548, 0.0057, 0.3521], ["Si", 0.2529, 0.5045, 0.3559], ["Si", 0.7487, 0.0004, 0.351], ["Si", 0.754, 0.5022, 0.353], ["Ge", 0.9985, 0.2458, 0.3556], ["Ge", 0.0036, 0.7437, 0.3556], ["Ge", 0.5084, 0.2549, 0.3538], ["Ge", 0.5001, 0.7447, 0.3527], ["Ge", 0.1264, 0.1236, 0.3086], ["Ge", 0.3736, 0.3764, 0.3086], ["Ge", 0.1264, 0.6236, 0.3086], ["Ge", 0.3736, 0.8764, 0.3086], ["Ge", 0.6264, 0.1236, 0.3086], ["Ge", 0.8736, 0.3764, 0.3086], ["Ge", 0.6264, 0.6236, 0.3086], ["Ge", 0.8736, 0.8764, 0.3086], ["Ge", 0.0014, 0.9986, 0.2635], ["Ge", 0.2486, 0.2514, 0.2635], ["Ge", 0.0014, 0.4986, 0.2635], ["Ge", 0.2486, 0.7514, 0.2635], ["Ge", 0.5014, 0.9986, 0.2635], ["Ge", 0.7486, 0.2514, 0.2635], ["Ge", 0.5014, 0.4986, 0.2635], ["Ge", 0.7486, 0.7514, 0.2635], ["Ge", 0.3736, 0.1236, 0.2194], ["Ge", 0.3736, 0.6236, 0.2194], ["Ge", 0.8736, 0.1236, 0.2194], ["Ge", 0.8736, 0.6236, 0.2194], ["Si", 0.1264, 0.3764, 0.2194], ["Si", 0.1264, 0.8764, 0.2194], ["Si", 0.6264, 0.3764, 0.2194], ["Si", 0.6264, 0.8764, 0.2194], ["Si", 0.2486, 0.9986, 0.1763], ["Si", 0.2486, 0.4986, 0.1763], ["Si", 0.7486, 0.9986, 0.1763], ["Si", 0.7486, 0.4986, 0.1763], ["Ge", 0.0014, 0.2514, 0.1763], ["Ge", 0.0014, 0.7514, 0.1763], ["Ge", 0.5014, 0.2514, 0.1763], ["Ge", 0.5014, 0.7514, 0.1763], ["Ge", 0.1264, 0.1236, 0.1322], ["Ge", 0.3736, 0.3764, 0.1322], ["Ge", 0.1264, 0.6236, 0.1322], ["Ge", 0.3736, 0.8764, 0.1322], ["Ge", 0.6264, 0.1236, 0.1322], ["Ge", 0.8736, 0.3764, 0.1322], ["Ge", 0.6264, 0.6236, 0.1322], ["Ge", 0.8736, 0.8764, 0.1322], ["Ge", 0.995, 0.0002, 0.0814], ["Ge", 0.2416, 0.2539, 0.0869], ["Ge", 0.9883, 0.5124, 0.0889], ["Ge", 0.2466, 0.7576, 0.0876], ["Ge", 0.4846, 0.0091, 0.0891], ["Ge", 0.7432, 0.2534, 0.0879], ["Ge", 0.5036, 0.4992, 0.0863], ["Ge", 0.7498, 0.7558, 0.085], ["Ge", 0.3581, 0.1275, 0.0397], ["Ge", 0.3697, 0.6256, 0.0461], ["Ge", 0.8436, 0.1219, 0.0378], ["Ge", 0.8746, 0.6296, 0.037], ["Si", 0.1058, 0.3795, 0.0494], ["Si", 0.1339, 0.8751, 0.0378], ["Si", 0.633, 0.3818, 0.0414], ["Si", 0.6118, 0.8867, 0.0489], ["Si", 0.2676, 0.9781, 0.9904], ["Si", 0.2301, 0.5029, 0.0098], ["Si", 0.6519, 0.0449, 0.0016], ["Si", 0.7674, 0.4887, 0.9939], ["Ge", 0.9594, 0.2824, 0.0034], ["Ge", 0.0473, 0.7198, 0.9913], ["Ge", 0.5242, 0.2287, 0.005], ["Ge", 0.4802, 0.7716, 0.0037], ["N", 0.5988, 0.991, 0.4859], ["N", 0.4385, 0.2626, 0.8691], ["N", 0.6151, 0.9939, 0.9523], ["N", 0.2817, 0.0373, 0.7624], ["Si", 0.287, 0.2449, 0.8661], ["Si", 0.0208, 0.5129, 0.863], ["N", 0.1488, 0.5894, 0.9745], ["N", 0.4394, 0.5417, 0.6022], ["N", 0.9874, 0.5127, 0.6621], ["N", 0.6553, 0.7542, 0.7347], ["N", 0.2512, 0.1235, 0.6182], ["Si", 0.1358, 0.4937, 0.5565], ["Si", 0.0263, 0.5986, 0.6165], ["Si", 0.5713, 0.3865, 0.7001], ["N", 0.3656, 0.3803, 0.4647], ["N", 0.7519, 0.1587, 0.6312], ["N", 0.8037, 0.8887, 0.519], ["Si", 0.9713, 0.101, 0.6841], ["Si", 0.6798, 0.6859, 0.9331], ["Si", 0.522, 0.7747, 0.758], ["N", 0.2218, 0.9326, 0.6973], ["N", 0.2517, 0.2551, 0.9186], ["N", 0.0576, 0.48, 0.8108], ["Si", 0.6104, 0.0496, 0.8445], ["Si", 0.7205, 0.9448, 0.9186], ["Si", 0.6544, 0.8634, 0.511], ["N", 0.5848, 0.7833, 0.8064], ["Si", 0.2473, 0.9872, 0.5886], ["Si", 0.9235, 0.1454, 0.9168], ["N", 0.8429, 0.2663, 0.8993], ["Si", 0.8948, 0.2667, 0.5171], ["N", 0.701, 0.5582, 0.9562], ["Si", 0.4968, 0.1949, 0.6812], ["N", 0.9859, 0.5139, 0.5734], ["N", 0.3068, 0.7315, 0.6601], ["N", 0.1108, 0.6232, 0.8862], ["N", 0.8602, 0.0075, 0.9167], ["N", 0.4471, 0.8937, 0.7433], ["N", 0.3893, 0.9516, 0.5987], ["N", 0.0192, 0.2253, 0.6532], ["Si", 0.8323, 0.0236, 0.8082], ["N", 0.061, 0.0928, 0.7275], ["Si", 0.3137, 0.5953, 0.6312], ["Si", 0.3005, 0.7046, 0.788], ["N", 0.8261, 0.8729, 0.7962], ["N", 0.2921, 0.4203, 0.758], ["Si", 0.3464, 0.3535, 0.9434], ["Si", 0.5255, 0.3646, 0.8471], ["N", 0.6711, 0.3862, 0.8519], ["Si", 0.1681, 0.3751, 0.7945], ["N", 0.9743, 0.6106, 0.7439], ["Si", 0.6621, 0.1214, 0.5086], ["N", 0.8696, 0.5081, 0.8762], ["N", 0.6955, 0.5562, 0.5758], ["Si", 0.1506, 0.9786, 0.7432], ["N", 0.6148, 0.4381, 0.6539], ["Si", 0.7549, 0.2025, 0.6822], ["N", 0.9602, 0.7423, 0.6137], ["N", 0.0229, 0.2274, 0.5397], ["N", 0.149, 0.8856, 0.6108], ["N", 0.4515, 0.4776, 0.8263], ["Si", 0.4943, 0.1661, 0.9094], ["Si", 0.7255, 0.4948, 0.7604], ["Si", 0.8955, 0.5919, 0.698], ["N", 0.7135, 0.9088, 0.6228], ["N", 0.6594, 0.9205, 0.8699], ["N", 0.0269, 0.0104, 0.4903], ["N", 0.0302, 0.8003, 0.9408], ["N", 0.9265, 0.9902, 0.5796], ["N", 0.641, 0.2601, 0.4838], ["N", 0.9172, 0.9752, 0.6609], ["N", 0.2031, 0.0335, 0.9453], ["N", 0.188, 0.0164, 0.5404], ["N", 0.4589, 0.8028, 0.8857], ["N", 0.0835, 0.2366, 0.797], ["N", 0.6604, 0.6578, 0.8784], ["Si", 0.0713, 0.7283, 0.7373], ["Si", 0.8151, 0.0141, 0.6185], ["N", 0.1979, 0.3419, 0.6691], ["N", 0.7408, 0.129, 0.8227], ["Si", 0.4377, 0.4877, 0.7722], ["N", 0.2291, 0.8542, 0.8879], ["N", 0.9088, 0.8041, 0.4539], ["N", 0.781, 0.8053, 0.9309], ["N", 0.6324, 0.1037, 0.5586], ["Si", 0.0155, 0.8584, 0.5847], ["Si", 0.0874, 0.1283, 0.8367], ["N", 0.6473, 0.7386, 0.4783], ["Si", 0.4817, 0.8964, 0.9333], ["N", 0.4234, 0.0661, 0.6826], ["N", 0.8763, 0.3994, 0.9721], ["Si", 0.6457, 0.3733, 0.5228], ["Si", 0.897, 0.7687, 0.5085], ["N", 0.8706, 0.1844, 0.7145], ["Si", 0.1337, 0.8986, 0.5106], ["N", 0.2435, 0.3701, 0.8403], ["Si", 0.4259, 0.4192, 0.5719], ["N", 0.0656, 0.7731, 0.6856], ["Si", 0.3532, 0.9814, 0.7167], ["N", 0.038, 0.3665, 0.733], ["N", 0.4304, 0.3186, 0.6987], ["Si", 0.5985, 0.546, 0.6193], ["Si", 0.7373, 0.5465, 0.8517], ["N", 0.9058, 0.3302, 0.4656], ["N", 0.1295, 0.4678, 0.5016], ["N", 0.2302, 0.8148, 0.4863], ["N", 0.5872, 0.5076, 0.5019], ["Si", 0.3195, 0.4983, 0.8566], ["N", 0.9799, 0.0308, 0.8157], ["N", 0.2129, 0.2242, 0.4862], ["Si", 0.1902, 0.8319, 0.6597], ["Si", 0.6978, 0.6847, 0.6898], ["Si", 0.3053, 0.3942, 0.7028], ["N", 0.0297, 0.8057, 0.5343], ["N", 0.3121, 0.4865, 0.9113], ["N", 0.5591, 0.764, 0.954], ["Si", 0.98, 0.8754, 0.8125], ["Si", 0.1359, 0.1661, 0.932], ["N", 0.0101, 0.1897, 0.9601], ["N", 0.3059, 0.3893, 0.9915], ["N", 0.2125, 0.6824, 0.7454], ["Si", 0.7227, 0.7534, 0.7849], ["N", 0.8399, 0.728, 0.6835], ["Si", 0.9363, 0.8191, 0.6616], ["Si", 0.3925, 0.9673, 0.7909], ["Si", 0.3184, 0.6558, 0.7083], ["N", 0.7973, 0.3735, 0.5388], ["Si", 0.6633, 0.6399, 0.5247], ["N", 0.819, 0.1316, 0.5078], ["Si", 0.102, 0.7721, 0.8938], ["N", 0.8329, 0.3996, 0.7736], ["N", 0.2952, 0.6394, 0.8369], ["N", 0.048, 0.1408, 0.8874], ["N", 0.284, 0.4027, 0.5533], ["N", 0.2387, 0.1007, 0.8522], ["N", 0.3825, 0.8849, 0.9767], ["N", 0.4219, 0.6476, 0.7551], ["Si", 0.9622, 0.4708, 0.7687], ["Si", 0.0469, 0.3743, 0.6788], ["Si", 0.837, 0.5158, 0.5553], ["N", 0.6093, 0.7713, 0.5533], ["Si", 0.2725, 0.003, 0.8965], ["N", 0.496, 0.0447, 0.8139], ["Si", 0.8912, 0.0111, 0.5271], ["N", 0.4983, 0.1892, 0.6274], ["Si", 0.9028, 0.4026, 0.9174], ["Si", 0.6131, 0.2037, 0.5946], ["N", 0.6288, 0.1519, 0.8859], ["Si", 0.1165, 0.136, 0.5153], ["Si", 0.6394, 0.7985, 0.6052], ["N", 0.6144, 0.6883, 0.643], ["Si", 0.7324, 0.2439, 0.864], ["N", 0.5519, 0.3359, 0.5645], ["Si", 0.1658, 0.2186, 0.6413], ["Si", 0.9134, 0.8582, 0.9136], ["N", 0.7534, 0.547, 0.71], ["N", 0.0696, 0.8553, 0.7693], ["N", 0.5737, 0.4509, 0.7506], ["N", 0.6284, 0.2387, 0.7041], ["Si", 0.2515, 0.368, 0.5019], ["N", 0.3281, 0.529, 0.681], ["N", 0.8277, 0.634, 0.5191], ["N", 0.1801, 0.5776, 0.6023], ["N", 0.7458, 0.6053, 0.8004], ["Si", 0.403, 0.071, 0.6282], ["Si", 0.0008, 0.2215, 0.75], ["N", 0.3297, 0.8384, 0.8103], ["Si", 0.1601, 0.5256, 0.9245], ["N", 0.985, 0.8248, 0.8636], ["Si", 0.5893, 0.7847, 0.859], ["Si", 0.3334, 0.7791, 0.8595], ["N", 0.4213, 0.0287, 0.908], ["N", 0.4796, 0.2678, 0.9496], ["N", 0.0535, 0.4219, 0.9075]]}, "definitions": "The barrier for holes is the channel's valence edge less the insulator's, and that for electrons is the insulator's conduction edge less the channel's. By our own rule, the glass's valence edge passes over one filled level for every 20 anions, which in oxides usually puts it 0.2 to 0.7 eV under the highest, and with nitrogen can put it further. Its conduction edge passes over up to as many empty levels that are spread over fewer than ten atoms.", "notes_on_the_results": {"why_null": "Most of this design's stacks have no gap, so charge can cross their interfaces and pin the line-up. The mean barriers are left null, as are those of each stack with no gap."}, "run_times": ["r²SCAN and HSE06 on the channel's crystal in our DFT code (8 atoms): 227 s on 16 vCPUs (AMD EPYC).", "melt, quench and vibrations of the glass with PET-MAD, 6 runs (133 atoms): 1,193 to 2,616 s each on 4 vCPUs (AMD EPYC, Intel Xeon).", "r²SCAN relaxation of the glass in our DFT code, 4 runs (133 atoms): 79 to 290 s each on 16 vCPUs (AMD EPYC, Intel Xeon).", "levels of the glass in our DFT code, once with HSE06 and twice with dielectric-dependent PBE0, 4 runs (133 atoms): 159 to 554 s each on 16 vCPUs (AMD EPYC).", "r²SCAN relaxation of the glass in our DFT code, with no result, 2 runs: 426 to 489 s each on 16 vCPUs (AMD EPYC, Intel Xeon).", "melt and quench of the insulator on the channel with PET-MAD, 10 runs (262 atoms): 1,150 to 2,037 s each on 16 vCPUs (AMD EPYC).", "r²SCAN relaxation of the stack in our DFT code, 10 runs (262 atoms): 220 to 588 s each on 16 vCPUs (Intel Xeon)."]}